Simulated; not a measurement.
{"formula": "Mg4SnSe6", "space_group": "Cc", "property": "point defect", "of": {"defect": "Se vacancy", "site": ["Se", "4a", 0.1172, 0.2661, 0.2883]}, "method": {"name": "DD-RSH-CAM supercell at one k-point, with the atoms held where r²SCAN+rVV10 left them after a search in PBEsol, and corrected for its size", "program": "VASP 6.6.1, with our DFT code for the band gap and the permittivities, and pydefect 0.10.1 for the correction", "known_error": "Seven anion vacancies' levels were 0.2 eV from measured ones on average."}, "notes": ["Only the nearest neighbours are listed, so longer bonds may be left out.", "The remaining notes are on the crystal's structure and ground state.", "The gap in r²SCAN+rVV10 is typically 20 to 30% too narrow, by our tests."], "caution": "Some of these results are doubtful; see the notes after them.", "values": {"host_band_gap_eV": 3.32, "stable_charges": [2, 0], "further_charges_may_be_stable": true, "transition_levels": [{"charges": "+2/0", "above_valence_band_eV": 1.1, "below_conduction_band_eV": 2.22}]}, "structure": {"cell": {"a": 12.886, "b": 7.339, "c": 13.01, "beta": 108.16}, "sites": [["Mg", "4a", 0, 0.1007, 0], ["Mg", "4a", 0.1253, 0.1031, 0.7897], ["Mg", "4a", 0.152, 0.3814, 0.4848], ["Mg", "4a", 0.3499, 0.1494, 0.1223], ["Sn", "4a", 0.4153, 0.2772, 0.7435], ["Se", "4a", 0.0331, 0.2228, 0.5891], ["Se", "4a", 0.1172, 0.2661, 0.2883], ["Se", "4a", 0.1707, 0.266, 0.9825], ["Se", "4a", 0.3288, 0.0164, 0.8035], ["Se", "4a", 0.345, 0.2156, 0.5418], ["Se", "4a", 0.3928, 0.4018, 0.2919]], "relaxed_in": "r²SCAN+rVV10", "starting_structure": "a calculated one from the Alexandria database"}, "ground_state": {"method": "r²SCAN+rVV10", "program": "our DFT code", "energy_above_hull_meV_per_atom": 100, "magnetic_order": "none"}, "notes_on_the_results": {"notes": ["Charges from +2 to 0 were calculated, in a supercell of 66 atoms whose images lie 12.8 Å apart. There, at one mean-value k-point, away from Γ, VASP relaxed eleven defect structures with PBEsol, and then, with r²SCAN+rVV10, the best at each charge that the defect held. A relaxation stops, often at its first step in the second functional, once it is predicted to gain under 4 meV more in the first or 8 meV in the second, and that gain is counted. One that runs out of steps may have up to 50 meV left. The size correction (after Kumagai and Oba) uses a static permittivity of 9.3 to 11.1 by axis. Of three sites it is on the one that is lowest at a charge of +2, by 0.15 and 0.66 eV in PBEsol. Its other charges were started only there, and on another site its levels may differ. Of the six sites that Se has, only three were calculated.", "VASP then ran DD-RSH-CAM on three of the defect's structures and on the perfect cell, with the atoms held. Those are the states that were stable in r²SCAN or might become so, and the hybrid hasn't tested any other charge. The valence-band top is the perfect cell's highest level, moved by r²SCAN's step from its k-point to the true top, and the gap of 3.3 eV is DD-RSH-CAM's by our DFT code. These values leave out spin–orbit coupling, which narrows the ground state's gap by 0.07 eV. DD-RSH-CAM's share of exact exchange falls from 100% at short range to 18% at long range, which is the inverse of the crystal's electronic permittivity, and is half way between at 0.4 Å.", "As the Fermi level rises through the gap, the defect's charge goes from +2 to 0. (+2/0) lies 1.10 eV above the valence-band top and 2.22 eV below the conduction-band bottom. It takes more than one electron at once, but there the charge +1 lies 0.06 eV higher, so near that a negative U isn't shown. No negative state was found to be stable in the gap.", "Counting from the valence-band top, the study from r²SCAN+rVV10's energies, in HSE06's gap of 2.7 eV, has (+2/0) at 0.65 eV. That puts (+2/0) 2.03 eV below HSE06's conduction-band bottom.", "At a charge of +2, one Mg atom nearby moves 1.5 Å away from the site, and then has 4 Se at 2.57 to 2.80 Å. At a charge of 0, one Sn atom nearby moves 1.0 Å towards the site, and then has 3 Se at 2.59 to 2.67 Å and 1 Mg at 3.10 Å.", "No run was made at a negative charge, since the search stops where PBEsol shows no level of the defect's own for more electrons, so such a state isn't ruled out."]}, "run_times": {"this_property": ["Our DFT code, r²SCAN DFPT permittivity and Born charges with their ground state (22 atoms, 30 k-points, further k-points of its own for the field's response): 2.6 min on 16 vCPUs (Intel Xeon).", "Our DFT code, RPA@r²SCAN dielectric matrix at one q-point with its ground state (22 atoms, 3 k-points, 2,438 empty bands, 100 eV screening cutoff): 3.7 min on 16 vCPUs (Intel Xeon).", "Our DFT code, DD-RSH-CAM single point (22 atoms, 18 k-points): 3.2 min on 32 vCPUs (Intel Xeon).", "Our DFT code, DD-RSH-CAM's screened stand-in single point with band energies (22 atoms, 18 k-points, bands at 1 k-point): 4.8 min on 32 vCPUs (Intel Xeon).", "Our DFT code, r²SCAN single point (22 atoms, 18 k-points): 14 s on 4 vCPUs (AMD EPYC).", "Our DFT code, r²SCAN single point (22 atoms, 64 k-points): 22 s on 16 vCPUs (Intel Xeon).", "Our DFT code, r²SCAN single point with band energies, 4 runs (22 atoms): from 17 s (32 k-points, bands at 4 k-points) to 44 s (18 k-points, bands at 61 k-points) on 16 vCPUs (Intel Xeon), summing to 1.9 min.", "Our DFT code, HSE06 single point with band energies (22 atoms, 18 k-points, bands at 1 k-point): 2.5 min on 32 vCPUs (Intel Xeon).", "Our DFT code, r²SCAN DFPT Γ-point phonons, permittivity and Born charges with their ground state (22 atoms, 30 k-points, further k-points of its own for the field's response): 5.4 min on 16 vCPUs (Intel Xeon).", "pydefect, finite-size charge corrections, 11 runs: 2 to 3 s each on 4 vCPUs, summing to 28 s.", "Its runs, timed or not, include those on the perfect crystal, and the semilocal search for the defect's structures."]}}